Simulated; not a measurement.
{"material": "amorphous La₅₀Pb₅₀ oxide", "nominal_atomic_percent": {"La": 22.22, "O": 55.56, "Pb": 22.22}, "how_its_cells_were_made": "The learned potential PET-MAD-S 1.6 cooled 6 melts of about 99 atoms (starting temperature 3800 to 4500 K) at 83 to 99 K/ps, with its pressure corrected to DFT's, to 45% of their starting temperature, and then to 300 K in a few ps. VASP, in r²SCAN+rVV10 without spin, then relaxed each glass's atoms and volume at 0 K. Springs kept the hot anions from pairing. So fast a quench leaves more disorder than a real glass has, and the composition may really crystallise or unmix.", "cell": "Number 5 of 6. One cell's values scatter about the glass's.", "atoms_in_the_cell": {"La": 22, "O": 55, "Pb": 22}, "structure": {"method": "A learned potential's quench, last relaxed in r²SCAN+rVV10 by our DFT code.", "cubic_cell_side_angstrom": 12.443, "positions_angstrom": {"La": [[9.18, 0.93, 7.4], [2.35, 8.39, 1.09], [4.8, 12.38, 7.88], [0.17, 0.92, 6.76], [5.7, 5.4, 4.24], [6.05, 3.32, 6.91], [7.15, 2.64, 10.1], [4.09, 11.21, 1.33], [4.31, 2.49, 1.63], [3.19, 1.45, 4.89], [10.59, 8.77, 0.42], [3.39, 2.17, 10.58], [8.47, 10.98, 2.68], [12.06, 7.18, 3.68], [0.43, 10.97, 2.88], [9.59, 4.49, 6.83], [6.75, 8.41, 0.72], [8.51, 7.48, 4.83], [2.33, 3.97, 7.4], [0.16, 2.45, 3.43], [8.2, 10.75, 10.57], [3.61, 7.21, 6.86]], "O": [[2.63, 5.89, 8.91], [4.24, 11.87, 5.64], [10.92, 2.62, 7.55], [4.58, 7.34, 4.74], [3.19, 9.77, 2.97], [1.76, 10.76, 0.76], [8.85, 7.11, 0.06], [8.41, 10.0, 0.54], [3.16, 0.9, 0.21], [10.37, 1.99, 2.96], [2.22, 6.75, 11.79], [10.56, 6.54, 5.57], [6.75, 1.31, 8.17], [8.01, 3.95, 8.41], [3.37, 9.58, 7.78], [8.51, 2.44, 5.76], [10.0, 7.46, 2.76], [10.7, 11.14, 1.94], [2.47, 2.88, 3.0], [12.2, 9.44, 4.5], [10.67, 12.32, 5.94], [1.4, 2.6, 9.16], [4.37, 4.98, 6.49], [8.12, 0.68, 11.06], [7.7, 0.86, 2.24], [7.95, 8.27, 7.16], [9.1, 11.03, 8.37], [0.25, 4.87, 3.24], [5.32, 4.46, 2.18], [0.16, 8.51, 1.78], [0.25, 0.85, 1.62], [1.22, 2.8, 5.68], [7.15, 6.9, 2.79], [6.22, 10.68, 9.01], [6.24, 10.13, 2.36], [11.0, 5.63, 8.51], [4.52, 9.16, 0.21], [1.39, 6.24, 6.25], [4.97, 3.51, 9.34], [1.12, 0.19, 4.52], [3.59, 12.41, 9.82], [3.89, 2.06, 7.07], [10.43, 10.16, 10.96], [6.97, 8.59, 10.69], [5.39, 7.21, 8.55], [4.56, 0.46, 2.89], [7.62, 5.37, 5.56], [3.27, 4.03, 12.34], [5.51, 2.54, 4.62], [11.38, 0.39, 8.94], [2.56, 6.08, 1.94], [11.75, 7.04, 11.3], [5.72, 2.27, 11.97], [8.78, 9.86, 4.66], [1.84, 11.92, 7.47]], "Pb": [[10.5, 0.81, 1.05], [4.49, 5.79, 0.73], [1.15, 0.13, 12.17], [7.55, 7.11, 8.98], [8.41, 2.8, 3.51], [6.22, 0.46, 4.31], [10.64, 10.1, 5.92], [2.39, 10.5, 5.85], [10.24, 5.68, 10.63], [2.32, 4.99, 3.96], [1.18, 7.42, 10.05], [8.87, 5.81, 1.78], [2.16, 10.78, 9.32], [4.9, 9.15, 9.98], [12.01, 7.15, 7.21], [4.49, 5.63, 10.02], [1.27, 4.98, 0.42], [11.69, 2.47, 9.67], [5.05, 9.51, 4.21], [11.28, 10.63, 9.05], [6.69, 0.43, 0.23], [7.38, 10.33, 7.03]]}}, "density": {"method": "The volume that VASP's r²SCAN+rVV10 gave after the learned potential's quench.", "known_error": "It was 4% from the measured density (root mean square) in 45 oxide glasses and dense films.", "g_per_cm3": 7.32}, "thermal_conductivity": {"method": "Calculated by the harmonic theory of Allen and Feldman, in r²SCAN+rVV10 without spin, by our plane-wave PAW DFT code. That relaxed the cell's atoms again at its volume, to 0.003 eV/Å, and found its force constants by perturbation theory, at 500 eV and Γ. They were interpolated to 4×4×4 wavevectors, with the long-ranged forces of the Born charges. A mode's diffusivity sums its couplings to the others by the heat flux, and we gave that sum's delta function a Gaussian's standard deviation of 0.67 meV, which is four spacings of the lower half of the modes. The modes have Bose–Einstein statistics, and the structure is frozen at every temperature. Anharmonicity, the long free paths of sound waves, any electrons' heat and a film's interfaces are left out.", "known_error": "It usually reads low, and it failed its check on films. For about 55 bulk oxide glasses at room temperature, it gave a median 0.8 of the measured value, and 0.65 to 1.1 for eight in ten. About a quarter of those were measured as diffusivities, which we multiplied by our own heat capacities. For 19 oxide and nitride films the median was 0.8 too, but that range was 0.5 to 1.6, and it predicted the changes between one laboratory's films no better than assuming none. In–Zn and In–Ga–Zn oxides read 0.45 to 0.75, and no oxide of Hf or Zr could be checked. Other temperatures are nearly unchecked, and the cold values can be much lower still, as Si₃N₄'s was at 100 K.", "at_300_k_w_per_m_k": 0.48, "along_x_y_and_z_at_300_k_w_per_m_k": [0.469, 0.483, 0.489], "by_temperature_w_per_m_k": {"100 K": 0.29, "150 K": 0.371, "200 K": 0.424, "250 K": 0.458, "300 K": 0.48, "400 K": 0.506, "500 K": 0.519, "600 K": 0.527}}, "dielectric_response": {"method": "Perturbation theory in r²SCAN+rVV10 by our DFT code, on a shifted 2×2×2 mesh, with the ions' part from the harmonic modes at Γ. One soft mode can dominate that part in a cell.", "known_error": "These weren't themselves checked against measurements. In 356 oxide cells both constants were a median 2% above those of a method in VASP, whose static constant erred by about 25% against measured oxides. That one was 1.6 to 1.8 times too high for five of nine films with much La or Zr, and only 0.4 to 0.6 of the four highest measured constants, those of Nb₂O₅, SrTa₂O₆, LaLuO₃ and a bismuth borate.", "electronic_dielectric_constant": 5.02, "static_dielectric_constant": 25.3, "mean_born_charges_e": {"La": 4.19, "O": -2.71, "Pb": 2.58}}, "run_times": ["r²SCAN+rVV10 relaxation, perturbation theory with a field and Allen–Feldman sums in our DFT code (99 atoms): 846 s on 16 vCPUs (AMD EPYC)."]}